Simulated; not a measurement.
{"formula": "BaCoNbO5", "space_group": "C2/c", "property": "band gap", "method": {"name": "HSE06, without phonons or spin–orbit coupling", "program": "dft", "known_error": "In our tests on 44 magnetic insulators of 3d metals, HSE06 missed the measured gap, mostly an edge of absorption, by 0.7 eV on average, and was usually too wide."}, "notes": ["Whether the gap is direct is judged in the zone of the magnetic cell, which is twice as large as the crystal's primitive cell and folds its bands.", "Excitations within a partly filled d shell can absorb light far below this gap.", "The remaining notes are on the crystal's structure and ground state.", "r²SCAN+U can choose the wrong magnetic order, or give one to a crystal that really has none."], "values": {"band_gap_eV": 2.66, "gap_type": "indirect", "least_direct_gap_eV": 2.77, "sizes_of_the_largest_moments_within_atomic_spheres_μB": {"Co": 2.93, "O": 0.18}}, "structure": {"cell": {"a": 6.88, "b": 9.598, "c": 7.525, "beta": 111.66}, "sites": [["Ba", "4e", 0, 0.3306, 0.25], ["Co", "4e", 0, 0.6842, 0.25], ["Nb", "4a", 0, 0, 0], ["O", "4e", 0, 0.0559, 0.25], ["O", "8f", 0.0824, 0.1935, 0.5966], ["O", "8f", 0.1987, 0.4377, 0.9127]], "relaxed_in": "r²SCAN+U (U = 2.3 eV on Co)", "starting_structure": "a calculated one from the Alexandria database"}, "ground_state": {"method": "r²SCAN+U", "program": "dft", "energy_above_hull_meV_per_atom": 96, "band_gap_eV": 1.39, "magnetic_order": "antiferromagnetic"}, "run_times": {"this_property": ["HSE06 single point with band energies (32 atoms, 20 k-points, bands at 9 k-points, spin-polarised): 3.4 min on 16 vCPUs (AMD EPYC)."]}}